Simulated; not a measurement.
{"formula": "Rb3AmF8", "space_group": "I4/mmm", "property": "band gap", "method": {"name": "HSE06, without phonons or spin–orbit coupling", "program": "our DFT code", "known_error": "We have no test on such magnets, and in our tests on four magnetic dioxides of actinides HSE06 missed the measured gap by 0.3 eV on average."}, "notes": ["The least direct gap is taken within one spin.", "With americium this gap may depend on the code: in our one test, of its diiodide, VASP's was 0.4 eV narrower than our DFT code's.", "HSE06's band edges were sought on its k-mesh, at points where the ground state's bands lie at or near their edges, and where its own levels pointed to a narrower gap. So a place that symmetry doesn't fix is usually taken from those bands, and is only rough.", "Spin–orbit coupling, which is left out, splits a partly filled f shell, and may change this gap markedly.", "Coordinates of k are in the reciprocal axes of the conventional cell.", "The remaining notes are on the crystal's structure and ground state.", "Nearly all the compounds of Am from which the hull is built are copies of like elements' compounds, so a missing competing phase is likelier than usual.", "A partly filled 5f shell has several states in r²SCAN, and a calculation can end in one that is up to 0.1 eV per atom above the lowest, with another gap and another ranking of the magnetic orders. In our tests against measurement, r²SCAN bound trivalent americium too weakly, by about 0.8 eV for each Am atom, and tetravalent by 0.4. So it can make americium divalent where it really isn't.", "r²SCAN puts the filled 5f levels of americium too high and the empty ones too low, so the real gap may be much wider than r²SCAN's, as it was by 1.5 to 2 eV in our tests of three dioxides.", "r²SCAN can choose the wrong magnetic order, or give one to a crystal that really has none."], "caution": "The crystal's structure or ground state is in some doubt; see the notes after the results.", "values": {"band_gap_eV": 2.45, "gap_type": "indirect", "valence_top_at": "Γ", "conduction_bottom_at": "zone-boundary point k = (0.5, 0, 0.5)", "least_direct_gap_eV": 2.5, "least_direct_gap_at": "near k = (0.25, 0.25, 0)", "band_gap_with_spin_orbit_eV": null}, "structure": {"cell": {"a": 6.111, "c": 12.242}, "sites": [["Rb", "2a", 0, 0, 0], ["Rb", "4d", 0, 0.5, 0.25], ["Am", "2b", 0, 0, 0.5], ["F", "16m", 0.2045, 0.2045, 0.3951]], "relaxed_in": "r²SCAN", "starting_structure": "a guess, made by putting other elements into another crystal's structure, with its cell estimated from like compounds, by learned potentials and a fit to DFT's volumes"}, "ground_state": {"method": "r²SCAN", "program": "our DFT code", "energy_above_hull_meV_per_atom": 0, "band_gap_eV": 0.97, "band_gap_with_spin_orbit_eV": 0.91, "magnetic_order": "ferromagnetic", "kind_of_order_is_decided_in_this_method": false}, "notes_on_the_results": {"notes": ["Both edges belong to the majority spin.", "HSE06 with spin–orbit coupling isn't set up here for magnets. The change that the coupling makes in r²SCAN would leave a gap of 2.39 eV, but what it does to this partly filled shell there needn't hold in HSE06.", "The remaining notes are on the crystal's structure and ground state.", "The ground state's moments on americium are the spins alone, without the orbital moments that spin–orbit coupling brings. The real moments on americium, and their order, may be quite different, or they may vanish.", "The magnetic order is undecided, since the lowest states are too close to rank with confidence."]}, "run_times": {"this_property": ["Our DFT code, HSE06 single point with band energies, 2 runs (12 atoms, 32 k-points, bands at 4 k-points, spin-polarised): 84 to 99 s each on 16 vCPUs.", "Our DFT code, PBEsol+U single point, 2 runs (12 atoms, 16 k-points, spin-polarised): 4 to 11 s each on 4 vCPUs.", "Our DFT code, PBEsol+U search for the lowest filling of the orbitals (12 atoms, 16 k-points, spin-polarised, light settings): 1.9 min on 4 vCPUs (Intel Xeon).", "Together these used 57 vCPU-minutes."]}}